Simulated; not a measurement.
{"series": "Ions by the loss of NMe2 from MoOₙCl(NMe2), in the gas", "what_changes": "the number of O ligands, n", "about": "These values are gathered from the members' own records, and the series may have further members that aren't given here. A pair of members is compared in the methods that have both. The methods disagree on it if two put it in opposite orders, each by more than any stated margin, and it's otherwise too close to tell if one is within that margin. Signs are counted likewise. A percentage is null where the mean size is within the margin. Agreement between methods doesn't show that they're right.", "quantities": [{"quantity": "the threshold at 0 K of dissociative attachment, with the electron on what is lost, in eV", "methods_and_checks": ["A threshold is the least energy that an electron has to bring for the parts at rest, with no barrier or resonance calculated, and a negative one means that the step gives out energy. Single points in PySCF, in a triple-zeta basis with diffuse functions (quadruple zeta for CCSD(T)), on ωB97X-D3(BJ) structures, with a shared spin–orbit shift and, unless the value is vertical, zero-point energy. A member may never have been made. Each ion has the lowest form that any start reached. Other isomers weren't searched for, and may lie lower. Thresholds of attachment aren't checked against measurements."], "members": [{"member": "e⁻ + MoCl(NMe2) → MoCl + NMe2⁻", "ωB97M-V": 2.46, "PBE0-D3(BJ)": 2.52, "r²SCAN-D4": 2.5, "B2GP-PLYP-D3(BJ)": 2.68, "CCSD(T)": 2.65}, {"member": "e⁻ + MoOCl(NMe2) → MoOCl + NMe2⁻", "note": "The singlet of MoOCl(NMe2) lies too close to its triplet to be sure of its spin.", "ωB97M-V": 2.84, "PBE0-D3(BJ)": 2.87, "r²SCAN-D4": 2.85, "B2GP-PLYP-D3(BJ)": 3.02, "CCSD(T)": 2.89}, {"member": "e⁻ + MoO2Cl(NMe2) → MoO2Cl + NMe2⁻", "ωB97M-V": 3.08, "PBE0-D3(BJ)": 3.21, "r²SCAN-D4": 3.23, "B2GP-PLYP-D3(BJ)": 3.43, "CCSD(T)": 3.25}], "agreement": {"margin": 0.05, "all methods": {"on_each_member's_sign": {"agree": 3, "disagree": 0}, "on_each_pair's_order": {"agree": 3, "disagree": 0}}, "PBE0-D3(BJ) against ωB97M-V": {"on_each_member's_sign": {"agree": 3, "disagree": 0}, "on_each_pair's_order": {"agree": 3, "disagree": 0}, "mean_difference": 0.0733, "mean_absolute_difference_as_percent_of_the_mean_size": 2.6, "mean_absolute_difference_in_changes_between_members_as_percent_of_their_mean_size": 16.1}, "r²SCAN-D4 against ωB97M-V": {"on_each_member's_sign": {"agree": 3, "disagree": 0}, "on_each_pair's_order": {"agree": 3, "disagree": 0}, "mean_difference": 0.0667, "mean_absolute_difference_as_percent_of_the_mean_size": 2.4, "mean_absolute_difference_in_changes_between_members_as_percent_of_their_mean_size": 22.6}, "B2GP-PLYP-D3(BJ) against ωB97M-V": {"on_each_member's_sign": {"agree": 3, "disagree": 0}, "on_each_pair's_order": {"agree": 3, "disagree": 0}, "mean_difference": 0.25, "mean_absolute_difference_as_percent_of_the_mean_size": 8.9, "mean_absolute_difference_in_changes_between_members_as_percent_of_their_mean_size": 27.4}, "CCSD(T) against ωB97M-V": {"on_each_member's_sign": {"agree": 3, "disagree": 0}, "on_each_pair's_order": {"agree": 3, "disagree": 0}, "mean_difference": 0.137, "mean_absolute_difference_as_percent_of_the_mean_size": 4.9, "mean_absolute_difference_in_changes_between_members_as_percent_of_their_mean_size": 22.6}}}, {"quantity": "the threshold at 0 K of dissociative ionisation, in eV", "methods_and_checks": ["A threshold is the least energy that an electron has to bring for the parts at rest, with no barrier or resonance calculated, and a negative one means that the step gives out energy. Single points in PySCF, in a triple-zeta basis with diffuse functions (quadruple zeta for CCSD(T)), on ωB97X-D3(BJ) structures, with a shared spin–orbit shift and, unless the value is vertical, zero-point energy. A member may never have been made. Each ion has the lowest form that any start reached. Other isomers weren't searched for, and may lie lower. The check that follows covers only the members that are marked as within it. On 16 measured thresholds of dissociative ionisation (of halomethanes, three hydrides and three carbonyls), ωB97M-V is off by a mean of 0.25 eV (2.1%), which passes the limit of 3% that was set beforehand, as do its trends."], "members": [{"member": "e⁻ + MoCl(NMe2) → MoCl⁺ + NMe2 + 2 e⁻", "note": "ωB97M-V is 0.38 eV from CCSD(T) for this value, so the main value is unsure.", "ωB97M-V": 10.92, "PBE0-D3(BJ)": 11.06, "r²SCAN-D4": 11.21, "B2GP-PLYP-D3(BJ)": 11.18, "CCSD(T)": 11.3}, {"member": "e⁻ + MoOCl(NMe2) → MoOCl⁺ + NMe2 + 2 e⁻", "note": "The singlet of MoOCl(NMe2) lies too close to its triplet to be sure of its spin.", "ωB97M-V": 11.57, "PBE0-D3(BJ)": 11.6, "r²SCAN-D4": 11.62, "B2GP-PLYP-D3(BJ)": 11.7, "CCSD(T)": 11.75}, {"member": "e⁻ + MoO2Cl(NMe2) → MoO2Cl⁺ + NMe2 + 2 e⁻", "ωB97M-V": 12.98, "PBE0-D3(BJ)": 12.96, "r²SCAN-D4": 12.85, "B2GP-PLYP-D3(BJ)": 12.95, "CCSD(T)": 13.06}], "agreement": {"margin": 0.05, "all methods": {"on_each_member's_sign": {"agree": 3, "disagree": 0}, "on_each_pair's_order": {"agree": 3, "disagree": 0}}, "PBE0-D3(BJ) against ωB97M-V": {"on_each_member's_sign": {"agree": 3, "disagree": 0}, "on_each_pair's_order": {"agree": 3, "disagree": 0}, "mean_difference": 0.05, "mean_absolute_difference_as_percent_of_the_mean_size": 0.5, "mean_absolute_difference_in_changes_between_members_as_percent_of_their_mean_size": 7.8}, "r²SCAN-D4 against ωB97M-V": {"on_each_member's_sign": {"agree": 3, "disagree": 0}, "on_each_pair's_order": {"agree": 3, "disagree": 0}, "mean_difference": 0.07, "mean_absolute_difference_as_percent_of_the_mean_size": 1.3, "mean_absolute_difference_in_changes_between_members_as_percent_of_their_mean_size": 20.4}, "B2GP-PLYP-D3(BJ) against ωB97M-V": {"on_each_member's_sign": {"agree": 3, "disagree": 0}, "on_each_pair's_order": {"agree": 3, "disagree": 0}, "mean_difference": 0.12, "mean_absolute_difference_as_percent_of_the_mean_size": 1.2, "mean_absolute_difference_in_changes_between_members_as_percent_of_their_mean_size": 14.1}, "CCSD(T) against ωB97M-V": {"on_each_member's_sign": {"agree": 3, "disagree": 0}, "on_each_pair's_order": {"agree": 3, "disagree": 0}, "mean_difference": 0.213, "mean_absolute_difference_as_percent_of_the_mean_size": 1.8, "mean_absolute_difference_in_changes_between_members_as_percent_of_their_mean_size": 14.6}}}, {"quantity": "the threshold at 0 K of dissociative attachment, with the electron on what remains, in eV", "methods_and_checks": ["A threshold is the least energy that an electron has to bring for the parts at rest, with no barrier or resonance calculated, and a negative one means that the step gives out energy. Single points in PySCF, in a triple-zeta basis with diffuse functions (quadruple zeta for CCSD(T)), on ωB97X-D3(BJ) structures, with a shared spin–orbit shift and, unless the value is vertical, zero-point energy. A member may never have been made. Each ion has the lowest form that any start reached. Other isomers weren't searched for, and may lie lower. Thresholds of attachment aren't checked against measurements."], "members": [{"member": "e⁻ + MoCl(NMe2) → MoCl⁻ + NMe2", "note": "The quintet of MoCl⁻ lies too close to its septet to be sure of its spin.", "ωB97M-V": 1.8, "PBE0-D3(BJ)": 1.78, "r²SCAN-D4": 1.73, "B2GP-PLYP-D3(BJ)": 2.07, "CCSD(T)": 1.93}, {"member": "e⁻ + MoOCl(NMe2) → MoOCl⁻ + NMe2", "note": "The methods disagree on the spin of MoOCl⁻: the quintet is lower in PBE0-D3(BJ) and r²SCAN-D4, by up to 0.12 eV. The relaxed MoOCl⁻ is taken as the triplet in every method. The singlet of MoOCl(NMe2) lies too close to its triplet to be sure of its spin.", "ωB97M-V": 1.78, "PBE0-D3(BJ)": 1.98, "r²SCAN-D4": 1.99, "B2GP-PLYP-D3(BJ)": 2.04, "CCSD(T)": 1.89}, {"member": "e⁻ + MoO2Cl(NMe2) → MoO2Cl⁻ + NMe2", "note": "ωB97M-V is 0.39 eV from CCSD(T) for this value, so the main value is unsure. The singlet of MoO2Cl⁻ lies too close to its triplet to be sure of its spin.", "ωB97M-V": 0.97, "PBE0-D3(BJ)": 1.13, "r²SCAN-D4": 1.3, "B2GP-PLYP-D3(BJ)": 1.61, "CCSD(T)": 1.36}], "agreement": {"margin": 0.05, "all methods": {"on_each_member's_sign": {"agree": 3, "disagree": 0}, "on_each_pair's_order": {"agree": 2, "disagree": 0, "too_close_to_tell": 1}}, "PBE0-D3(BJ) against ωB97M-V": {"on_each_member's_sign": {"agree": 3, "disagree": 0}, "on_each_pair's_order": {"agree": 2, "disagree": 0, "too_close_to_tell": 1}, "mean_difference": 0.113, "mean_absolute_difference_as_percent_of_the_mean_size": 8.4, "mean_absolute_difference_in_changes_between_members_as_percent_of_their_mean_size": 26.5}, "r²SCAN-D4 against ωB97M-V": {"on_each_member's_sign": {"agree": 3, "disagree": 0}, "on_each_pair's_order": {"agree": 2, "disagree": 0, "too_close_to_tell": 1}, "mean_difference": 0.157, "mean_absolute_difference_as_percent_of_the_mean_size": 13.4, "mean_absolute_difference_in_changes_between_members_as_percent_of_their_mean_size": 48.2}, "B2GP-PLYP-D3(BJ) against ωB97M-V": {"on_each_member's_sign": {"agree": 3, "disagree": 0}, "on_each_pair's_order": {"agree": 2, "disagree": 0, "too_close_to_tell": 1}, "mean_difference": 0.39, "mean_absolute_difference_as_percent_of_the_mean_size": 25.7, "mean_absolute_difference_in_changes_between_members_as_percent_of_their_mean_size": 45.8}, "CCSD(T) against ωB97M-V": {"on_each_member's_sign": {"agree": 3, "disagree": 0}, "on_each_pair's_order": {"agree": 2, "disagree": 0, "too_close_to_tell": 1}, "mean_difference": 0.21, "mean_absolute_difference_as_percent_of_the_mean_size": 13.8, "mean_absolute_difference_in_changes_between_members_as_percent_of_their_mean_size": 33.7}}}]}